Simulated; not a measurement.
{"formula": "CaNi2Pt3", "space_group": "P6/mmm", "property": "magnetocrystalline anisotropy and orbital moments", "method": {"name": "r²SCAN with spin–orbit coupling, in the projected form, by second variation, summed by tetrahedra", "program": "dft", "known_error": "On 20 ferromagnetic metals in our tests, given their measured structures and orders, it had the measured easy direction for 16 and the anisotropy constant within a factor of two for 10, but another order can reverse its sign. r²SCAN has no unique form for spins that can tilt. On 60 random magnets with small cells, in the DFT code but with smearing, older PAW data and coarser k-meshes, the spin–orbit part in its multicollinear form, which we trust less, differed from the projected form's by a median of 21%, and had the other sign for 6. In the projected form, second variation came within 10% of self-consistent runs for 56 of the 58 of those that had both."}, "notes": ["With so heavy an element, second variation can be a third off a self-consistent result.", "The anisotropy is for 0 K, and includes the dipolar energy. We haven't tested the orbital moments against measurements."], "caution": "The crystal's structure or ground state is in some doubt; see the notes after the results.", "values": {"anisotropy_constant_MJ_per_m3": -2.71, "anisotropy_energy_meV_per_magnetic_atom": -0.83, "easy_plane_at_right_angles_to": "c", "direction_is_clear_of_the_k_point_error": true, "orbital_moments_μB": {"spins along c": {"Ni": 0.019}, "spins along a": {"Ni": 0.016}}}, "structure": {"cell": {"a": 5.318, "c": 4.015}, "sites": [["Ca", "1a", 0, 0, 0], ["Ni", "2c", "1/3", "2/3", 0], ["Pt", "3g", 0.5, 0, 0.5]], "relaxed_in": "r²SCAN", "starting_structure": "a calculated one from the Alexandria database"}, "ground_state": {"method": "r²SCAN", "program": "dft", "energy_above_hull_meV_per_atom": 63, "magnetic_order": "antiferromagnetic"}, "notes_on_the_results": {"notes": ["In the calculated order, spins are parallel out to 3.07 Å, and opposed in all of the Ni–Ni pairs at 4.02 Å and in all at 5.05 Å. The real crystal's pattern can be another.", "Spin–orbit coupling is added to the collinear state by second variation. In r²SCAN the spin moments within atomic spheres are Ni ±0.53 μB.", "The spins lie in the plane at right angles to c. Along c they cost 0.83 meV per magnetic atom more, so K = −2.71 MJ/m³, to within about 0.11 from the k-points and how they are summed.", "In meV per magnetic atom, the energy along a less that along c is made of −0.79 from spin–orbit coupling in second variation with smearing, −0.03 from removing the smearing and +0.00 from the dipolar fields between the atoms (without a sample's shape). Half the change in each element's spin–orbit energy is Ca +0.00, Ni +0.09, Pt −0.80. That splits what two elements cause together equally between them, and would add up to the first part if second order were exact.", "Orbital moments are means over a site's atoms, projected on orthogonalised (Löwdin) atomic orbitals, in second variation, and positive where parallel to the atom's spin.", "The dipolar part is summed over the spin density of the run without spin–orbit coupling. It leaves out each atom's field on itself, taking an atom to be all the points that lie nearest to it.", "In its projected form, r²SCAN sees the spin density only along the direction that is being tested, so a tilt of the spins away from that direction has no exchange field.", "The finest k-mesh has 1,960 points. The directions' energies are summed on it by tetrahedra, which have no smearing but converge more slowly with the k-mesh. The density, the spin and orbital moments and the elements' shares have a Gaussian smearing of 0.1 eV. The PAW data and the cutoff, of 627 eV, are the defaults of the DFT code.", "The remaining notes are on the crystal's structure and ground state.", "Only some starts reach its moments, and DFT often gives such a metal moments that the real one lacks, so this one's may not be real."]}, "run_times": {"this_property": ["r²SCAN single point (12 atoms, 245 k-points, spin-polarised): 60 s on 4 vCPUs (Intel Xeon).", "NumPy and SciPy, dipolar sum over the spin density: 16 s on 4 vCPUs (Intel Xeon).", "r²SCAN single point with force-theorem magnetic anisotropy, continued from the converged state (12 atoms, 245 k-points, 1,960-point k-mesh for the non-self-consistent bands, spin-polarised): 8.2 min on 4 vCPUs (Intel Xeon).", "Together these used 38 vCPU-minutes."]}}